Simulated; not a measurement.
{"formula": "CuAuAl2S4", "space_group": "I-42m", "property": "relaxed structure and formation energy", "method": {"name": "r²SCAN", "program": "dft", "known_error": "On compounds other than oxides and halides in our tests, it missed measured formation enthalpies by 0.06 eV per atom and volumes by 1.6% on average. Its competing phases and elements may have used any of our builds. Put on one zero, their energies agreed within 0.13 meV per atom in nine of ten, but about one magnetic run in fifty ended in another state."}, "notes": ["A learned potential took the relaxation's first steps, and DFT finished it. No distortion of lower symmetry was looked for, except any that an order of spins or orbitals brings, so the crystal may be unstable against one.", "The values with spin–orbit coupling rest on a further run, with no atom moved. All the others leave it out.", "The hull is built from a list of measured and predicted phases of these elements, in the same method. Most of those were relaxed by a learned potential and then loosely by DFT, which in a few left the potential's cell as it was.", "In our tests the cohesive energies of 22 transition metals missed by 0.4 eV per atom on average, and a compound carries its elements' errors in proportion.", "The formation energy is relative to fcc Cu, fcc Au, fcc Al and orthorhombic S₈.", "Our list of phases has no other structure of this formula, so none was compared.", "r²SCAN puts Cu's and Ag's filled d levels too high, so such a compound's gap is typically 0.6 to 1.1 eV too narrow, and can close."], "values": {"formation_energy_eV_per_atom": -0.815, "energy_above_hull_meV_per_atom": 99, "cohesive_energy_eV_per_atom": 4.1, "band_gap_eV": 1.4, "gap_is_direct": true, "least_direct_gap_eV": 1.4, "density_g_per_cm3": 4.71, "volume_Å3_per_atom": 19.53, "magnetic_order": "none", "formation_energy_with_spin_orbit_eV_per_atom": -0.811, "band_gap_with_spin_orbit_eV": 1.33, "least_direct_gap_with_spin_orbit_eV": 1.33, "dimensions_of_bonding": 3, "is_polar": false, "nearest_neighbours_Å": {"Al–S": 2.28, "Cu–S": 2.3, "Au–S": 2.49}, "neighbours": {"Cu": "4 S at 2.30 Å [CuS₄ tetrahedron, angles 100 to 114°]", "Au": "4 S at 2.49 Å [AuS₄ tetrahedron]", "Al": "4 S at 2.28 Å [AlS₄ tetrahedron]", "S": "2 Al at 2.28 Å, 1 Cu at 2.30 Å and 1 Au at 2.49 Å"}, "shortest_distances_of_other_pairs_Å": {"Cu–Au": 3.76, "Al–Al": 3.76, "Cu–Al": 3.83, "Au–Al": 3.83}, "lowest_mixture_of_other_formulas": [{"formula": "AuAlS2", "space_group": "R-3m", "share_of_atoms": 0.5, "formation_energy_eV_per_atom": -0.858, "structure_is_from": "OQMD"}, {"formula": "CuAlS2", "space_group": "I-42d", "share_of_atoms": 0.5, "formation_energy_eV_per_atom": -0.971, "structure_is_from": "the Materials Project"}], "energy_above_that_mixture_meV_per_atom": 99}, "structure": {"cell": {"a": 5.324, "c": 11.023}, "sites": [["Cu", "2a", 0, 0, 0], ["Au", "2b", 0, 0, 0.5], ["Al", "4d", 0, 0.5, 0.25], ["S", "8i", 0.234, 0.234, 0.1338]], "relaxed_in": "r²SCAN", "before_relaxation": {"source": "a calculated one from the Alexandria database", "space_group": "I-42m", "cell": {"a": 5.364, "c": 11.106}, "sites": [["Cu", "2a", 0, 0, 0], ["Au", "2b", 0, 0, 0.5], ["Al", "4d", 0, 0.5, 0.25], ["S", "8i", 0.2338, 0.2338, 0.1337]]}}, "notes_on_the_results": {"notes": ["Through its 4 S, Cu shares corners with 4 Au and 8 Al. Through its 4 S, Au shares corners with 4 Cu and 8 Al. Through its 4 S, Al shares corners with 4 Cu, 4 Au and 4 Al (Al–S–Al 111°).", "No moments survive from a start with parallel spins.", "The band gap is direct, at Γ."]}, "run_times": {"relaxation_and_ground_state": ["The learned potential PET-MAD, first guess at the structure, which DFT may not use (8 atoms): 15 s on 4 vCPUs (AMD EPYC).", "r²SCAN single point, 3 runs (8 atoms): from 6 s (36 k-points) to 9 s (245 k-points) on 4 vCPUs (AMD EPYC), summing to 24 s.", "r²SCAN relaxation (8 atoms, 75 k-points, 5 steps): 10 s on 4 vCPUs (AMD EPYC).", "r²SCAN single point with band energies, 2 runs (8 atoms, 75 k-points): 6 s (bands at 3 k-points) and 13 s (bands at 61 k-points) on 4 vCPUs (AMD EPYC).", "r²SCAN+SOC single point with band energies (8 atoms, 36 k-points, bands at 7 k-points): 12 s on 4 vCPUs (AMD EPYC).", "Together these used 5.3 vCPU-minutes."]}}